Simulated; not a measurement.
{"formula": "AgSeH", "space_group": "Aem2", "property": "band gap", "method": {"name": "HSE06, without phonons or spin–orbit coupling, but for the values that name the coupling", "program": "dft", "known_error": "In our tests on 80 compounds of Cu or Ag, HSE06 missed the measured gap by 0.35 eV on average, and was usually too narrow."}, "notes": ["Coordinates of k are in the reciprocal axes of the conventional cell."], "structure": {"cell": {"a": 6.828, "b": 5.921, "c": 5.935}, "sites": [["Ag", "4a", 0, 0, 0], ["H", "4c", 0.3371, 0.25, 0.2321], ["Se", "4c", 0.2976, 0.25, 0.9881]], "relaxed_in": "r²SCAN+rVV10", "starting_structure": "a calculated one from the Alexandria database"}, "values": {"band_gap_eV": 1.74, "gap_type": "indirect", "valence_top_at": "zone-boundary point k = (0.5, 0, 0)", "conduction_bottom_at": "zone-boundary point k = (0, 0, 1)", "least_direct_gap_eV": 2.38, "least_direct_gap_at": "zone-boundary point k = (0, 0, 1)", "band_gap_with_spin_orbit_eV": 1.73}, "ground_state": {"method": "r²SCAN+rVV10", "program": "dft", "energy_above_hull_meV_per_atom": 41, "band_gap_eV": 1.25, "magnetic_order": "none"}, "notes_on_the_results": {"notes": ["The gap with spin–orbit coupling is HSE06's, less the 0.01 eV that the coupling takes from the gap in r²SCAN on this structure."]}, "run_times": {"this_property": ["HSE06 single point (6 atoms, 128 k-points): 15 s on 16 vCPUs (Intel Xeon).", "r²SCAN single point, 2 runs (6 atoms): 5 s (72 k-points) and 11 s (300 k-points) on 4 vCPUs (Intel Xeon).", "r²SCAN single point with band energies, 2 runs (6 atoms, 72 k-points): 8 s (bands at 23 k-points) and 13 s (bands at 101 k-points) on 4 vCPUs (Intel Xeon).", "r²SCAN+SOC single point with band energies (6 atoms, 72 k-points, with a search for the band edges over many further k-points): 13 s on 16 vCPUs (Intel Xeon).", "Together these used 9.9 vCPU-minutes.", "Of these, the runs added for a study of the band edges with spin–orbit coupling (methods run: r²SCAN, r²SCAN+SOC) used 5.9 vCPU-minutes.", "A calculation may also rest on runs that weren't added for it."]}}